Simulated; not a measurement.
{"formula": "Sr3Cu2As4", "space_group": "C2/m", "property": "plasma frequency and Fermi velocity", "method": {"name": "r²SCAN", "program": "The DFT code and BoltzTraP2 26.3.1", "known_error": "In our tests on 28 metals, its plasma frequencies missed the measured ones by 13% in the median and were mostly too high, most of all in the magnets Fe and FeSn, at 1.7 and 2.6 times the measured."}, "notes": ["The sums over the Fermi surface are at 300 K, without spin–orbit coupling. The plasma frequency is Drude's, unscreened. All electrons are taken to have one mean free path λ, which isn't calculated. Correlations that make electrons heavier are left out."], "caution": "Some of these results are doubtful; see the notes after them.", "values": {"plasma_frequency_eV": 1.0, "rms_fermi_velocity_1e5_m_per_s": 4.62, "resistivity_times_mean_free_path_1e-16_ohm_m2": 263, "lowest_plasma_frequency_eV": 0.37, "highest_plasma_frequency_eV": 1.44, "resistivity_times_mean_free_path_along_best_axis_1e-16_ohm_m2": 146, "resistivity_times_mean_free_path_along_worst_axis_1e-16_ohm_m2": null}, "structure": {"cell": {"a": 11.717, "b": 4.253, "c": 8.829, "beta": 102.44}, "sites": [["Sr", "2a", 0, 0, 0], ["Sr", "4i", 0.3562, 0, 0.34], ["Cu", "4i", 0.3713, 0, 0.7253], ["As", "4i", 0.0831, 0, 0.3623], ["As", "4i", 0.2833, 0, 0.9416]], "relaxed_in": "r²SCAN", "starting_structure": "a calculated one from the Alexandria database"}, "ground_state": {"method": "r²SCAN", "program": "dft", "energy_above_hull_meV_per_atom": 45, "magnetic_order": "none"}, "notes_on_the_results": {"notes": ["The plasma frequency is 1.44 eV along b, 0.88 at 2° from [10−1] and 0.37 at 14° from [101], with a root mean square of 1.00. On their own k-mesh, these sums have 0.043 states per eV and atom at the Fermi level.", "The resistivity times λ is 146 × 10⁻¹⁶ Ω m² along b, 265 at 6° from [10−1] and 1200 at 22° from [101], with a harmonic mean of 263. A product of over 999 isn't given as a value, since it is only rough, and the k-mesh's noise can make it far too low.", "These figures aren't quite converged: between the two densest k-meshes that were used, the lowest, the middle and the highest plasma frequency differ by 0.00, 0.01 and 0.06 eV, and their root mean square by 3%.", "A check of the slopes at some points suggests that the interpolation makes the plasma frequency about 6% too low.", "In this method it has few carriers, whose number rests on a slight overlap of the bands, so these figures are only rough.", "The remaining notes are on the crystal's structure and ground state.", "The ground state's bands, in r²SCAN, touch or overlap only slightly, and that functional can close a real gap."]}, "run_times": {"this_property": ["r²SCAN single point with band energies, 21 runs (9 atoms, 225 k-points): from 12 s (bands at 112 k-points) to 51 s (bands at 1,871 k-points) on 16 vCPUs (AMD EPYC), summing to 13 min.", "BoltzTraP2, band interpolation and Boltzmann transport, 4 runs (9 atoms, 2 bands): from 2 s (112 irreducible k-points) to 26 s (2,261 irreducible k-points) on 4 vCPUs (AMD EPYC), summing to 34 s.", "BoltzTraP2, band interpolation and Boltzmann transport, 2 runs (9 atoms, 2 bands): 73 s (5,612 irreducible k-points) and 12 min (13,178 irreducible k-points) on 32 vCPUs (AMD EPYC).", "Together these used 10 vCPU-hours."]}}